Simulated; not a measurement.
{"title": "A matched pair for the selective deposition of SiO₂: SiH₂(NEt₂)₂, with BuSH as the inhibitor, on Cu(111) and on SiOCH", "precursor": "SiH₂(NEt₂)₂ [bis(diethylamino)silane]", "inhibitor": "BuSH [butanethiol]", "co-reactant": "H₂O [water]", "series": ["Selective deposition: each precursor, after BuSH [butanethiol], on two surfaces. The first is bare Cu(111), and the second is methylated amorphous SiO₂ (a model of SiOCH), with 2.8 Si–CH₃ and 1.4 OH per nm²"], "method": "Plane-wave PAW DFT, on periodic slabs. Learned potentials quenched any glass and proposed the poses and paths, and r²SCAN+rVV10 refined the lowest, so it gives the structures, bond lengths and charges. The other functionals' energies are single points on those structures, with hybrids only where the slab has a gap. A lower pose or path may exist, and only a few sorts of first reaction were searched. On a layer those were up to three sorts at what is left of the surface, and one attack on the inhibitor.", "known_errors": "Such calculations failed our test of whether they predict a measured selectivity. A kinetic rule, which we fixed beforehand, turned their energies into a call of growth on one surface, on the other, or with no selectivity. It was right for 22 of 50 published cases (44%), where always saying “no selectivity” is right for 25. Of the 25 selective cases it got 6 and had 3 backwards, and it called 9 of the other 25 selective. Where all the functionals agreed it was right for 19 of 38. On 24 further cases it got 11, as does that same guess. This tests the slabs, the energies and that rule together, and says nothing of any one energy's accuracy. The simpler comparisons of rates that are given here weren't tested themselves, and neither they nor the methods' agreement should be read as a forecast of whether or where a film grows. Each surface is one small, ideal patch, which is taken to stay as it is. A rate is that of the most reactive site that was found, however scarce, so a face with few such sites can seem as reactive as one with many. Steps, grain boundaries, dirt, later reactions, the precursor's decomposition in the gas and the growth of nuclei are left out, so a ratio of first steps' rates isn't a film's selectivity. This method's transition states missed our check against measurements: r²SCAN+rVV10 put 18 of 19, mostly of small molecules on silicon and metals, lower against the gas than experiments do, and was off by 0.38 eV on average (76% of their mean size, or 3.7 decades in a rate at 250 °C), and rev-vdW-DF2 by 0.30 eV (59%). A second check judged r²SCAN+rVV10's mean errors by pass marks that we fixed beforehand. Its measurements are mostly of small molecules, and its desorptions mostly of weakly bound ones, near 200 K. The 55 free-energy barriers to desorption from metals were 22% off, mostly too high, which passes, but is no better than guessing one value for all (rev-vdW-DF2 was 30% off, mostly too low, and misses). Without Au and Ag r²SCAN+rVV10's error is 32%, which would miss. The 31 on bare oxides and graphite were 18% off, which passes (rev-vdW-DF2 was 29% off, and misses). The 20 prefactors of desorption were 1.5 decades off, mostly too high, which only just passes, but is no better than guessing one value for all. The 16 free-energy barriers to a first reaction on metals were 26% off, mostly too low, which misses (rev-vdW-DF2 was 26% off, mostly too low, and misses). The 14 free-energy barriers to a layer's decomposition on metals were 51% off, mostly too high, which misses, and is no better than guessing one value for all (rev-vdW-DF2 was 50% off, and misses). The worst was four times too high, in a perfect layer that left its fragments no free site, and 3 more layers gave no value. The 10 chances that a precursor reacts at a collision were 4.2 decades off, too high in 8, which misses, and is no better than guessing one value for all (rev-vdW-DF2 was 4.0 decades off, too high in 8, and misses). About half of those references are our estimates from the dose that saturates a face, whereas the calculation is for its best site. The 12 chances that H₂ or CH₄ reacts at a collision with a metal were 1.6 decades off, too high in 12, which passes (rev-vdW-DF2 was 1.0 decades off, too high in 10, and passes). The 43 full layers' densities were 27% off, which misses. On metals the outcome was right for 42 of 43 molecules that react on heating, and 18 of 27 that leave whole, which misses. Another 5 of its slowest cases hadn't ended. No rate was checked for a precursor of Mo, Ru or Hf, on a native oxide, or for any precursor on a layer. The SiOCH slab may not be in its lowest form. ", "definitions": "Energies are electronic ones, in eV, with no zero-point term. A binding energy, a top and a reaction energy count from the surface and the molecule apart, and are negative where they lie lower. A reaction's top is its highest saddle, or what stands in for one, and its products may lie higher still. Its barrier is that top above the whole molecule's bound state, as it's given. No barrier was searched between that state and the gas or a path's start, so the desorption barrier is taken as the binding's size. A reaction's values are those of the site where its path was followed, and its product may lie lower at another. A table of the fastest reaction's rates takes each method's own fastest at each temperature. But on a layer each reaction's way in from the gas was followed too, and gives the top where it's the harder step. A layer's loss counts from the intact layer, with any co-reactant apart. It's that of one of the better-held molecules, so a weaker one may go sooner, and the last ones later. A method that has no value for it is given r²SCAN+rVV10's in the fates. Those and the uptakes are a freshly dosed layer's, before any co-reactant. A star marks what is bound to the surface, and ·H a molecule or ligand that has taken up a hydrogen.", "rates": {"about": "Rates are by transition-state theory, from each named method's energies on r²SCAN+rVV10's structures, with a value for each temperature. The spread is the range of the methods' logarithms. rev-vdW-DF2 and optB88-vdW are close kin, so their agreement shows little. Gases are ideal, with their translation, rigid rotation, symmetry number and spin. Calculated vibrations are r²SCAN+rVV10's harmonic ones, of the whole molecule and of the surface's light atoms that it engages. A small imaginary one counts as real, and any under 50 cm⁻¹ is raised to that. Estimated vibrations come from a rule of ours, which turns a gas's rigid motions into soft vibrations and is fitted to calculated ones, so their prefactors are only typical ones. On 919 calculated states, most of them outside that fit, it misses the free energy's thermal part by 12% on average (about 13-fold in a rate at 280 °C), and by far more with bulky ligands, so it's shifted to match a like calculated state where there is one. For a bulky precursor that is bonded or reacting on an insulator's layer, that shift instead comes from fits of ours to how tightly its structure is held, made on about 4,000 calculated states. With each face left out in turn, they miss those states' thermal part by 5% on average (about threefold in a rate at 250 °C). They're less sure in the most crowded states, and at a top that is no saddle. On a conductor's layer the same fits are used, and are less sure, since they were made on insulators. They're corrected there by half of their mean miss on the clean face, for that precursor or else for others. Every site is taken to cover 0.2 nm², to match the calculated one, to ignore its neighbours and to trap each molecule that strikes it while it's empty. Desorption follows from that by detailed balance. “At once” marks a constant over kT/h, about 10¹³ s⁻¹, where this theory fails and no spread is given. A reaction's rate is how fast an unreacted site is converted for good, if that were its only reaction. A product can fall back until its by-product leaves, or until a further step uses it up, which is assumed to take a second. Only the time that a site spends unreacted is counted, so a rate can exceed that step's. A layer's group that leaves as a molecule counts as lost only once it's in the gas. An H atom that splits off an arriving molecule on a metal is assumed not to return. The rate includes the wait for a molecule, so it can't exceed the collisions, and methods that all reach that limit may still differ on the barrier. Tunnelling, other conformers and a weakly bound molecule's free gliding are left out, so the spread isn't the whole error. These are single steps on an ideal face, and not rates of growth.", "celsius": [150, 250, 350], "pressures_Pa": {"precursor": 10, "inhibitor": 100, "co-reactant": 100}}, "surfaces": {"Cu(111)": {"is": "bare Cu(111)", "work_function_eV": {"r²SCAN+rVV10": 4.94}}, "SiOCH": {"is": "methylated amorphous SiO₂ (a model of SiOCH), with 2.8 Si–CH₃ and 1.4 OH per nm²", "note": "This is one patch of 1.5 nm² of one glass, whose sites differ from each other and from other patches'. It has strained small rings, and hollows about 5 Å deep. Its methyls are all on top, where a real low-k film also has them inside, and often pores.", "slab's_band_edges_from_the_vacuum_eV": {"r²SCAN+rVV10": {"highest_filled": -7.73, "lowest_empty": -1.43}, "HSE06-D3(BJ)": {"highest_filled": -8.57, "lowest_empty": -1.24}}}}, "precursor_on_the_clean_surfaces": {"Cu(111)": {"cell": "1.48 nm², 108 atoms before the gas, 3×3 k-points and 510 eV", "whole_molecule": {"held_by": "2 bonds between its Si and the face's Cu, 2 bonds between its H and the face's Cu and 1 bond between its N and the face's Cu", "shortest_distances_Å": {"its Si to the face's Cu": 2.33, "its H to the face's Cu": 1.62, "its N to the face's Cu": 2.26}, "its_most_stretched_bond": "Si–H, by 11%", "bader_charge_of_the_bound_molecule_e": -0.02, "binding_energy_eV": {"r²SCAN+rVV10": -1.79, "rev-vdW-DF2": -1.2, "optB88-vdW": -1.2, "spread": "0.59 eV (33%)"}, "vibrations": "calculated", "desorption": {"log10_prefactor_per_second_at_250_C": 20.0, "log10_rate_constant_per_second": {"r²SCAN+rVV10": [-1.1, 3.0, 5.7], "rev-vdW-DF2": [6.0, 8.7, 10.5], "optB88-vdW": [6.0, 8.7, 10.5], "spread": [7.1, 5.7, 4.8]}}}, "fastest_reaction_by_r²SCAN+rVV10_at_250_C": {"equation": "SiH₂(NEt₂)₂ → SiH(NEt₂)₂* + H*", "doubts": ["Some of these results are doubtful; see the notes after them."], "sort": "scission of its Si–H bond", "lengths_at_its_top_Å": {"Si–H, parting": 1.99}, "bader_charge_of_the_gas's_atoms_at_its_end_e": -0.23, "reaction_energy_eV": {"r²SCAN+rVV10": -2.11, "rev-vdW-DF2": -1.47, "optB88-vdW": -1.47, "spread": "0.64 eV (30%)"}, "vibrations": "calculated", "log10_prefactor_per_second_at_250_C": 13.4, "notes_on_the_results": {"doubts": ["By r²SCAN+rVV10 at 250 °C its H could return within a second, so its rate holds only if that H is carried off.", "Its reaction energy is that of a lower form of the product, to which no way was calculated."]}}, "other_reactions": [{"equation": "SiH₂(NEt₂)₂ → C₈H₂₁N₂Si* + H*, by C–H scission", "r²SCAN+rVV10": {"reaction_energy_eV": -0.99}}]}, "SiOCH": {"cell": "1.45 nm², 109 atoms before the gas, 1×1 k-points and 540 eV", "whole_molecule": {"held_by": "1 hydrogen bond between its N and the face's H", "shortest_distances_Å": {"its N to the face's H": 1.67}, "its_most_stretched_bond": "Si–N, by 3%", "bader_charge_of_the_bound_molecule_e": 0.08, "binding_energy_eV": {"r²SCAN+rVV10": -1.03, "rev-vdW-DF2": -0.96, "optB88-vdW": -1.29, "HSE06-D3(BJ)": -1.1, "ωB97M-V": -1.06, "spread": "0.33 eV (32%)"}, "vibrations": "calculated", "desorption": {"log10_prefactor_per_second_at_250_C": 19.5, "log10_rate_constant_per_second": {"r²SCAN+rVV10": [8.4, 10.5, 12.0], "rev-vdW-DF2": [9.3, 11.3, 12.6], "optB88-vdW": [5.3, 8.0, 9.9], "HSE06-D3(BJ)": [7.7, 9.9, 11.5], "ωB97M-V": [8.0, 10.3, 11.7], "spread": [4.0, 3.3, 2.7]}}}, "fastest_reaction_by_r²SCAN+rVV10_at_250_C": {"equation": "O–H* + SiH₂(NEt₂)₂ → O–SiH₂(NEt₂)* + HNEt₂", "sort": "exchange of its NEt₂ with the face's O–H", "lengths_at_its_top_Å": {"O–H, parting": 1.55, "H–N, forming": 1.07, "Si–O, forming": 2.54}, "reaction_energy_with_the_by_product_in_the_gas_eV": {"r²SCAN+rVV10": -0.96, "rev-vdW-DF2": -0.87, "optB88-vdW": -1.03, "HSE06-D3(BJ)": -1.03, "ωB97M-V": -1.0, "spread": "0.16 eV (17%)"}, "desorption_barrier_of_the_by_product_eV": {"r²SCAN+rVV10": 0.31, "rev-vdW-DF2": 0.23, "optB88-vdW": 0.43, "HSE06-D3(BJ)": 0.29, "ωB97M-V": 0.35, "spread": "0.20 eV (65%)"}, "vibrations": "calculated", "log10_prefactor_per_second_at_250_C": 12.0}, "other_reactions": [{"equation": "O–H* + SiH₂(NEt₂)₂ → O–SiH(NEt₂)₂* + H₂", "r²SCAN+rVV10": {"reaction_energy_with_the_by_product_in_the_gas_eV": -1.82}}]}}, "inhibitor_on_the_clean_surfaces": {"Cu(111)": {"cell": "0.88 nm², 64 atoms before the gas, 4×4 k-points and 510 eV", "whole_molecule": {"held_by": "1 bond between its S and the face's Cu", "shortest_distances_Å": {"its S to the face's Cu": 2.34}, "bader_charge_of_the_bound_molecule_e": 0.05, "binding_energy_eV": {"r²SCAN+rVV10": -1.14, "rev-vdW-DF2": -0.9, "optB88-vdW": -1.0, "spread": "0.24 eV (21%)"}, "vibrations": "calculated", "desorption": {"log10_prefactor_per_second_at_250_C": 17.3, "log10_rate_constant_per_second": {"r²SCAN+rVV10": [4.6, 7.0, 8.7], "rev-vdW-DF2": [7.4, 9.3, 10.6], "optB88-vdW": [6.3, 8.4, 9.9], "spread": [2.8, 2.3, 1.9]}}}, "fastest_reaction_by_r²SCAN+rVV10_at_250_C": {"equation": "BuSH → SBu* + H*, by S–H scission", "doubts": ["Some of these results are doubtful; see the notes after them."], "sort": "scission of its S–H bond", "lengths_at_its_top_Å": {"S–H, parting": 1.67}, "bader_charge_of_the_gas's_atoms_at_its_end_e": -0.68, "reaction_energy_eV": {"r²SCAN+rVV10": -1.89, "rev-vdW-DF2": -1.42, "optB88-vdW": -1.44, "spread": "0.47 eV (25%)"}, "vibrations": "calculated", "log10_prefactor_per_second_at_250_C": 13.1, "notes_on_the_results": {"doubts": ["Its reaction energy is that of a lower form of the product, to which no way was calculated."]}}, "other_reactions": [{"equation": "BuSH → SH* + C₄H₉*", "doubts": ["Some of these results are doubtful; see the notes after them."], "r²SCAN+rVV10": {"reaction_energy_eV": -1.34}, "notes_on_the_results": {"doubts": ["At 250 °C its product mostly falls back.", "Its reaction energy is that of a lower form of the product, to which no way was calculated."]}}]}, "SiOCH": {"cell": "1.45 nm², 109 atoms before the gas, 1×1 k-points and 540 eV", "whole_molecule": {"held_by": "1 hydrogen bond between its S and the face's H and 1 hydrogen bond between its H and the face's O", "shortest_distances_Å": {"its S to the face's H": 2.22, "its H to the face's O": 2.27}, "bader_charge_of_the_bound_molecule_e": 0.06, "binding_energy_eV": {"r²SCAN+rVV10": -0.76, "rev-vdW-DF2": -0.75, "optB88-vdW": -0.96, "HSE06-D3(BJ)": -0.87, "ωB97M-V": -0.77, "spread": "0.21 eV (28%)"}, "vibrations": "calculated", "desorption": {"log10_prefactor_per_second_at_250_C": 16.9, "log10_rate_constant_per_second": {"r²SCAN+rVV10": [9.3, 10.8, 11.7], "rev-vdW-DF2": [9.4, 10.8, 11.8], "optB88-vdW": [6.8, 8.8, 10.1], "HSE06-D3(BJ)": [7.9, 9.6, 10.8], "ωB97M-V": [9.1, 10.6, 11.6], "spread": [2.6, 2.0, 1.7]}}}, "fastest_reaction_by_r²SCAN+rVV10_at_250_C": {"equation": "OH* + BuSH → SBu* + H₂O", "sort": "condensation of its S–H with the face's O–H group", "lengths_at_its_top_Å": {"S–H, parting": 1.76, "Si–O, parting": 1.8, "H–O, forming": 1.11, "Si–S, forming": 2.4}, "reaction_energy_with_the_by_product_in_the_gas_eV": {"r²SCAN+rVV10": 0.29, "rev-vdW-DF2": 0.25, "optB88-vdW": 0.14, "HSE06-D3(BJ)": 0.13, "ωB97M-V": 0.24, "spread": "0.16 eV (55%)"}, "desorption_barrier_of_the_by_product_eV": {"r²SCAN+rVV10": 0.32, "rev-vdW-DF2": 0.26, "optB88-vdW": 0.31, "HSE06-D3(BJ)": 0.26, "ωB97M-V": 0.28, "spread": "0.06 eV (19%)"}, "vibrations": "calculated and estimated", "log10_prefactor_per_second_at_250_C": 11.5}, "other_reactions": [{"equation": "BuSH → SBu* + H*, by S–H scission, opening one of the face's Si–O bonds", "r²SCAN+rVV10": {"reaction_energy_eV": -0.4}, "notes_on_the_results": {"doubts": ["At 250 °C its product mostly falls back."]}}]}}, "inhibitor_layers": {"Cu(111)": {"form": "a layer of C₄H₉S from BuSH, held by S–Cu bonds (BuSH → C₄H₉S* + ½ H₂)", "molecules_in_the_cell": 9, "molecules_per_nm2": 6.1, "height_Å": 7.9, "bonds_to_the_face": {"S–Cu": {"for_each_molecule": 3.0, "mean_Å": 2.31}}, "share_of_the_face_hidden_from_above": 0.97, "widest_opening_from_above_Å": 0.4, "widest_opening_with_one_missing_Å": 2.2, "energy_of_adding_the_first_eV": {"r²SCAN+rVV10": -1.59, "rev-vdW-DF2": -1.2, "optB88-vdW": -1.23, "spread": "0.39 eV (25%)"}, "loss_by_heat": {"equation": "C₄H₉S* → C₄H₉* + S*", "doubts": ["Some of these results are doubtful; see the notes after them."], "reaction_energy_eV": {"r²SCAN+rVV10": 1.39, "rev-vdW-DF2": 1.29, "optB88-vdW": 1.25, "spread": "0.14 eV (10%)"}, "vibrations": "calculated and estimated", "log10_rate_of_crossing_its_top_per_molecule_per_second": {"r²SCAN+rVV10": [-5.1, -1.6, 0.7], "rev-vdW-DF2": [-3.7, -0.5, 1.7], "optB88-vdW": [-3.4, -0.3, 1.9], "spread": [1.7, 1.3, 1.2]}, "notes_on_the_results": {"doubts": ["By r²SCAN+rVV10 at 250 °C its product mostly falls back, so its rate of crossing is an upper limit on its decomposing by this path.", "In C₄H₉S* → C₄H₉* + S* nothing was followed to the gas. Its products lie where the path ended, which may be far above their lowest places. So the molecule may decompose nearly as fast as it crosses that top."]}}, "loss_by_H₂O": {"equation": "C₄H₉S* + H₂O → BuSH + OH*", "doubts": ["Some of these results are doubtful; see the notes after them."], "reaction_energy_with_the_by_product_in_the_gas_eV": {"r²SCAN+rVV10": 1.75, "rev-vdW-DF2": 1.65, "optB88-vdW": 1.76, "spread": "0.11 eV (6%)"}, "the_same_with_the_product_settled_to_a_lower_form_which_the_rates_do_not_use_eV": {"r²SCAN+rVV10": 1.51, "rev-vdW-DF2": 1.42, "optB88-vdW": 1.52, "spread": "0.10 eV (7%)"}, "vibrations": "calculated", "notes_on_the_results": {"doubts": ["A stretch of its way has no located saddle, and a higher one may lie there.", "This is of H₂O's binding. No bound state of the whole molecule was found."]}}}, "SiOCH": {"no_layer": "No layer was built, since by r²SCAN+rVV10 the whole molecule leaves within a second even at 100 °C, and no reaction that was found would leave a lasting product within an hour at 1 kPa and up to 400 °C."}}, "precursor_on_a_full_layer": {"Cu(111)": {"note": "These take the layer as given, though r²SCAN+rVV10 doesn't show it to stay at 350 °C.", "cell": "1.48 nm², with 234 atoms in the slab and its layer, 2×2 k-points and a cutoff of 510 eV", "whole_molecule": {"held_by": "no bond or hydrogen bond, going by distances", "shortest_distances_Å": {"its H to an inhibitor's H": 2.23}, "height_of_its_Si_above_the_undisturbed_layer's_highest_heavy_atom_Å": 5.0, "bader_charge_of_the_bound_molecule_e": 0.0, "binding_energy_eV": {"r²SCAN+rVV10": -0.46, "rev-vdW-DF2": -0.44, "optB88-vdW": -0.71, "spread": "0.27 eV (59%)"}, "vibrations": "estimated", "desorption": {"log10_rate_constant_per_second": {"r²SCAN+rVV10": ["at once", "at once", "at once"], "rev-vdW-DF2": ["at once", "at once", "at once"], "optB88-vdW": [11.8, "at once", "at once"]}}}}}, "precursor_on_a_layer_with_one_molecule_missing": {"Cu(111)": {"note": "These take the layer as given, though r²SCAN+rVV10 doesn't show it to stay at 350 °C.", "cell": "1.48 nm², with 220 atoms in the slab and its layer, 2×2 k-points and a cutoff of 510 eV", "not_searched": ["The products of scission of its Si–H bond didn't keep their bonds as DFT relaxed them."], "whole_molecule": {"held_by": "no bond or hydrogen bond, going by distances", "shortest_distances_Å": {"its H to an inhibitor's H": 2.23}, "height_of_its_Si_above_the_undisturbed_layer's_highest_heavy_atom_Å": 1.7, "bader_charge_of_the_bound_molecule_e": 0.01, "binding_energy_eV": {"r²SCAN+rVV10": -0.67, "rev-vdW-DF2": -0.57, "optB88-vdW": -0.95, "spread": "0.38 eV (57%)"}, "vibrations": "estimated", "desorption": {"log10_rate_constant_per_second": {"r²SCAN+rVV10": [12.2, "at once", "at once"], "rev-vdW-DF2": ["at once", "at once", "at once"], "optB88-vdW": [8.9, 10.8, 12.1]}}}, "fastest_reaction_by_r²SCAN+rVV10_at_250_C": {"equation": "SiH₂(NEt₂)₂ → C₈H₂₁N₂Si* + H*, by C–H scission", "doubts": ["Some of these results are doubtful; see the notes after them."], "sort": "scission of one of its C–H bonds", "lengths_at_its_top_Å": {"C–H, parting": 1.76}, "reaction_energy_eV": {"r²SCAN+rVV10": 1.11, "rev-vdW-DF2": 1.53, "optB88-vdW": 1.15, "spread": "0.42 eV (38%)"}, "vibrations": "estimated", "log10_prefactor_per_second_at_250_C": 9.5, "notes_on_the_results": {"doubts": ["By r²SCAN+rVV10 at 250 °C its H could return within a second, so its rate holds only if that H is carried off.", "Its saddle wasn't followed down to the reactants and the products."]}}}}, "comparison": {"about": "These are calculated steps on ideal slabs, and no forecast of whether or where a film grows, even where the methods agree. A rule that we built on such steps called 22 of 50 published cases of selective deposition rightly (44%), where always saying “no selectivity” gets 25. What follows comes from the same states as the rates above. The precursor's uptake is how often an empty site gains it for at least a second. Where the bound molecule stays that long, every collision is assumed to count, less any that a calculated saddle before that state turns back. Otherwise it's the collisions times the chance of its likeliest reaction that leaves its central atom there. It has a range where a product can fall back or carry that atom off, or where the whole molecule, if it ignored its neighbours, would fill most sites but leaves within a second, as the further step that uses that state up takes a second or no time. Where r²SCAN+rVV10 has a by-product leave within that second, its calculated exit is the further step, and gives no range. By our own criterion the inhibitor stays where a lone molecule takes the layer's form within 100 s at 100 Pa, and then can't return to the gas within a second. A form that loses an H to a metal, or an acidic one to a bare metallic nitride's N or a metal's adsorbed O (whose hop to the metal is assumed), stays instead unless it's over 0.2 eV uphill in free energy, with that H adsorbed or gone as H₂ at 0.1 Pa, and always where we lack the H's energy. The layer is then taken to be complete, unless heat removes one of its molecules, or takes one over the top of a scission on a metal (other than a β hydrogen's), within a second, which may only thin it, and the precursor then has no rate. Nor has it where a form that wouldn't last crosses such a top, or loses one of two fragments other than H, sooner than it returns to the gas. Otherwise, where no form stays the surface is taken to be clean, though a few molecules may still break there, and where only another form does, whose layer wasn't calculated, the precursor has no rate. A layer is full by our own cut-off on what a further molecule gains, and a missing molecule's site is as it was before the inhibitor came. Further bonds, cross-links and reactions of a molecule's leftover ligands are left out, and only a few sorts of loss were searched. A form that has given off a by-product is assumed not to return, though on a hydroxylated oxide it might, by taking a neighbouring OH's proton.", "the_inhibitor's_fate": {"Cu(111)": {"r²SCAN+rVV10": ["stays", "stays", "may decompose"], "rev-vdW-DF2": ["stays", "stays", "may decompose"], "optB88-vdW": ["stays", "stays", "thins or decomposes"]}, "SiOCH": {"r²SCAN+rVV10": ["reacts too slowly to stay", "reacts too slowly to stay", "reacts too slowly to stay"], "rev-vdW-DF2": ["reacts too slowly to stay", "reacts too slowly to stay", "reacts too slowly to stay"], "optB88-vdW": ["reacts too slowly to stay", "reacts too slowly to stay", "reacts too slowly to stay"], "HSE06-D3(BJ)": ["reacts too slowly to stay", "reacts too slowly to stay", "reacts too slowly to stay"], "ωB97M-V": ["reacts too slowly to stay", "reacts too slowly to stay", "reacts too slowly to stay"]}}, "log10_of_the_precursor's_uptake_on_Cu(111)_over_that_on_SiOCH": {"without the inhibitor": {"r²SCAN+rVV10": [2.1, 3.2, 3.9], "rev-vdW-DF2": [2.6, 3.5, 4.2], "optB88-vdW": [0.0, 0.5, 1.5], "spread": [2.6, 3.0, 2.7]}}, "at_250_C": {"the inhibitor": "By r²SCAN+rVV10, on Cu(111) the inhibitor stays, and on SiOCH it reacts too slowly to stay. On Cu(111) heat breaks up a better-held molecule of the layer in very roughly 10^2 s (C₄H₉S* → C₄H₉* + S*, +1.4 eV), though its fragments lie so high, where its path ended, that they would nearly always rejoin. What that leaves can differ from the calculated gap.", "without the inhibitor": "By r²SCAN+rVV10, on Cu(111) the precursor is taken up by reacting (SiH₂(NEt₂)₂ → SiH(NEt₂)₂* + H*), at about 10^4 s⁻¹. On Cu(111) that holds only if the H that it loses doesn't return. On SiOCH the precursor is taken up by reacting (O–H* + SiH₂(NEt₂)₂ → O–SiH₂(NEt₂)* + HNEt₂), at about 10^1 s⁻¹. Its calculated uptake is at least tenfold faster on Cu(111) by r²SCAN+rVV10 and rev-vdW-DF2, but within tenfold on the two by optB88-vdW. It's over 1 s⁻¹ on both by all 3 methods."}}, "run_times": {"about": "Measured hours of all the calculations that this pair draws on, most of which other records share. A card is a GPU.", "programs": ["dft", "dft", "PET-MAD-S 1.6.0", "dft-python", "simple-dftd3 1.7"], "r²SCAN+rVV10": {"core_hours": 1814.71}, "rev-vdW-DF2": {"core_hours": 278.6}, "optB88-vdW": {"core_hours": 241.01}, "HSE06-D3(BJ)": {"core_hours": 26.68, "card_hours": 0.05}, "ωB97M-V": {"core_hours": 48.21, "card_hours": 0.09}, "searches, and other runs": {"core_hours": 1005.28, "card_hours": 0.2}}}